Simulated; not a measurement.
{"formula": "Ag2ZnSiS4", "space_group": "Pmn2_1", "property": "point defect", "of": {"defect": "Zn on Ag's site"}, "method": {"name": "HSE06 supercell at one k-point, with the atoms held where r²SCAN left them after a search in PBEsol, and corrected for its size", "program": "VASP 6.6.1, with our DFT code for the band gap and the permittivities, and pydefect 0.10.1 for the correction"}, "notes": ["Charges from +1 to −1 were calculated, in a supercell of 48 atoms whose images lie 9.5 Å apart. There, at one mean-value k-point, away from Γ, VASP relaxed twelve defect structures with PBEsol, and then, with r²SCAN, the best at each charge that the defect held. A relaxation stops, often at its first step in the second functional, once it is predicted to gain under 4 meV more in the first or 8 meV in the second, and that gain is counted. One that runs out of steps may have up to 50 meV left. The size correction (after Kumagai and Oba) uses a static permittivity of 7.9 to 8.8 by axis.", "Only the nearest neighbours are listed, so longer bonds may be left out.", "The remaining notes are on the crystal's structure and ground state.", "r²SCAN puts Cu's and Ag's filled d levels too high, so such a compound's gap is typically 0.6 to 1.1 eV too narrow, and can close."], "caution": "Some of these results are doubtful; see the notes after them.", "values": {"host_band_gap_eV": 2.54, "stable_charges": [1, 0, -1], "transition_levels": [{"charges": "+1/0", "above_valence_band_eV": 2.5, "below_conduction_band_eV": 0.04, "kind": "shallow donor"}, {"charges": "0/-1", "above_valence_band_eV": 2.52, "below_conduction_band_eV": 0.02}]}, "structure": {"cell": {"a": 7.321, "b": 7.045, "c": 6.444}, "sites": [["Ag", "4b", 0.2395, 0.1662, 0], ["Zn", "2a", 0, 0.3614, 0.4809], ["Si", "2a", 0, 0.6637, 0.9849], ["S", "2a", 0, 0.3909, 0.8452], ["S", "2a", 0, 0.6522, 0.3152], ["S", "4b", 0.2387, 0.8196, 0.8904]], "relaxed_in": "r²SCAN", "starting_structure": "a calculated one from the Open Quantum Materials Database"}, "ground_state": {"method": "r²SCAN", "program": "our DFT code", "energy_above_hull_meV_per_atom": 14, "magnetic_order": "none"}, "notes_on_the_results": {"notes": ["VASP then ran HSE06 on four of the defect's structures and on the perfect cell, with the atoms held. Those are the states that were stable in r²SCAN or might become so, and the hybrid hasn't tested any other charge. The valence-band top is the perfect cell's highest level, moved by r²SCAN's step from its k-point to the true top, and the gap of 2.5 eV is HSE06's by our DFT code.", "As the Fermi level rises through the gap, the defect's charge goes from +1 to 0, then −1. (+1/0) is shallow: no deeper state of its electron was found, and a hydrogen-like model with a calculated band mass of 0.24 free-electron masses binds it by roughly 0.045 eV. (0/−1) lies 2.52 eV above the valence-band top and 0.02 eV below the conduction-band bottom.", "Counting from the valence-band top, the study from r²SCAN's energies, in the same gap, has (+1/0) at 2.40 eV; (0/−1) at 2.44 eV. That study's energy at a charge of 0 isn't plain r²SCAN's, whose self-interaction tends to spread a carrier. The trapped electron's energy is taken from its orbital, as calculated in the same structure without that carrier. Not all of that study's levels are settled.", "At a charge of +1, it has 4 S at 2.36 to 2.43 Å, where Ag had 4 S at 2.52 to 2.59 Å. At a charge of −1, it has 3 S at 2.51 to 2.89 Å, 1 Zn at 2.54 Å and 1 Ag at 2.76 Å, where Ag had 4 S at 2.52 to 2.59 Å (of which 1 S is now 4.21 Å away), and lies 1.9 Å off the site.", "A shallow level's depth isn't the hybrid's own, since the model takes its mass and permittivity from the study in r²SCAN. The level (0/−1) lies so near the conduction-band bottom that the charge −1 may not be stable. HSE06 often makes so wide a gap too narrow, by a few tenths of an eV or, in the widest, by over 2 eV, so levels may lie further from one edge or both than is given, and one just inside the true gap may be missed.", "The remaining notes are on the crystal's structure and ground state.", "The crystal lies 14 meV per atom above another structure of this formula, one from the Materials Project in space group Pc."], "on_the_method": {"known_error": "This sort of defect wasn't checked systematically, but donors' levels deeper than 0.1 eV were 0.3 eV from measured ones on average, and anion vacancies' 0.5 eV."}}, "run_times": {"this_property": ["Our DFT code, r²SCAN single point (16 atoms, 36 k-points): 12 s on 4 vCPUs (AMD EPYC).", "Our DFT code, HSE06 single point (16 atoms, 36 k-points): 84 s on 16 vCPUs (AMD EPYC).", "Our DFT code, r²SCAN single point with band energies (16 atoms, 54 k-points, bands at 4 k-points): 16 s on 4 vCPUs (AMD EPYC).", "Our DFT code, r²SCAN DFPT Γ-point phonons, permittivity and Born charges with their ground state (16 atoms, 48 k-points, 150-point k-mesh for the density and further k-points of its own for the field's response): 2.2 min on 16 vCPUs (AMD EPYC).", "pydefect, finite-size charge corrections, 19 runs: 1 to 3 s each on 4 vCPUs (AMD EPYC), summing to 40 s.", "Its runs, timed or not, include those on the perfect crystal, and the semilocal search for the defect's structures."]}}